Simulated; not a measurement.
{"material": "amorphous Zn₅₇Ga₂₂Sn₁₂In₉ oxide", "family": "amorphous oxide semiconductors", "design": {"base": "Zn", "second": "Sn", "second_percent": 12, "third": "Ga", "third_percent": 22, "fourth": "In", "fourth_percent": 9}, "nominal_atomic_percent": {"Ga": 9.67, "In": 3.96, "O": 56.04, "Sn": 5.27, "Zn": 25.05}, "method": "One cell of this glass, which learned potentials quenched from the melt and DFT then relaxed. One cell's values scatter about the glass's. Springs kept the hot anions from pairing. So fast a quench leaves more disorder than a real glass has, and the composition may really crystallise or unmix. VASP then calculated the cells in r²SCAN+rVV10 at one k-point, without spin. A cell counts as relaxed if no force is over 0.15 eV/Å. A learned potential proposes how the ions follow a strain or a field, and directions in which it slides are pinned. That can leave one cell's modulus a fifth too high. The moduli are Voigt's averages, an upper bound. Neighbours are counted within 1.32 times the cation's usual distance to its three nearest anions, and their means are over the cations. The mean bond length averages each kind of bond's median. The formation energy is from the elements' crystals and molecules, whose runs had their own cutoff and k-meshes, with no correction. The electrons' responses are plain r²SCAN's. ε∞ is from our DFT code, by perturbation theory on a 3×3×3 mesh, with the cells as VASP had relaxed them. The ions' part of κ is VASP's, with Born charges from a finite field at one k-point. The spectrum is VASP's, of independent electrons on a 3×3×3 mesh, with the empty bands raised by HSE06's shift. Tauc's line is fitted where α is 30,000 to 200,000 per cm, and no gap is given where it ends well below the cells' lowest transitions. The index is at 633 nm, from our DFT code's ε∞, with that spectrum's dispersion.", "check_against_measurements": {"summary": "Against measurements on dense films and bulk glasses of oxides and oxynitrides, this method's mean error, and its root-mean-square error in a change, were: density 1% low and 5% (45 cases); Young's modulus 18% low and 21% (29 cases); index 1% high and 3% (34 cases); dielectric constant κ 3% low and 37% (76 cases); Tauc gap 13% low and 23% (31 cases, and 1 with no value). Over amorphous materials of all sorts, they were 1% high and 2% for 50 bond lengths, and 1% high and 13% for 53 coordination numbers. No formation energy or thermal conductivity was compared. Those cases had ε∞ from VASP's finite field at one k-point, so the index and κ with our DFT code's ε∞ haven't been compared with measurements.", "properties": {"density": {"bar": "met", "least_change_taken_as_resolved": "12%"}, "Young's modulus": {"bar": "missed, with an error in a change of 21% (23% among films), against a bar of 11% and 64% for predicting no change", "least_change_taken_as_resolved": "26%"}, "refractive index": {"bar": "missed, with an error in a change of 4.1% among films, against a bar of 3.5% and 19% for predicting no change", "least_change_taken_as_resolved": "7%"}, "dielectric constant κ": {"bar": "missed, with an error in a change of 37% (45% among films), against a bar of 15% and 90% for predicting no change", "least_change_taken_as_resolved": "57%"}, "mean bond length": {"bar": "missed, with an error in a change of 2.7% among films, against a bar of 2% and 22% for predicting no change", "least_change_taken_as_resolved": "4%"}, "mean coordination number": {"bar": "missed, with an error in a change of 13% (15% among films), against a bar of 10% and 69% for predicting no change", "least_change_taken_as_resolved": "17%"}}}, "atoms_in_the_cell": {"Ga": 10, "In": 4, "O": 56, "Sn": 5, "Zn": 25}, "density_g_per_cm3": 5.974, "youngs_modulus_gpa": 120.327, "mean_coordination": 4.773, "mean_bond_length_angstrom": 2.014, "formation_energy_ev_per_atom": -1.724, "static_dielectric_constant": 14.371, "refractive_index": 2.1, "bulk_modulus_gpa": 111.993, "shear_modulus_gpa": 45.546, "electronic_dielectric_constant": 4.196, "hse06_gap_between_levels_at_gamma_ev": 2.586, "failures": [], "structure_from_the_learned_potential": {"cubic_cell_side_angstrom": 10.606, "positions_angstrom": {"Ga": [[3.176, 7.401, 8.397], [3.534, 4.518, 6.976], [8.829, 7.765, 2.035], [1.028, 5.648, 5.261], [9.011, 0.414, 3.657], [8.403, 2.507, 1.456], [1.809, 0.709, 5.62], [8.435, 2.699, 8.721], [5.532, 9.059, 7.834], [5.182, 0.677, 6.176]], "In": [[3.524, 1.541, 1.109], [5.182, 6.314, 5.253], [5.928, 5.12, 8.833], [0.367, 7.367, 10.543]], "O": [[3.768, 2.775, 7.558], [1.735, 4.998, 6.813], [8.649, 9.396, 4.431], [1.831, 9.679, 4.614], [5.043, 8.498, 0.985], [4.661, 8.088, 4.088], [4.639, 2.775, 2.496], [10.139, 6.545, 5.777], [1.055, 4.496, 3.739], [1.562, 3.952, 9.468], [0.079, 0.542, 2.892], [7.117, 7.076, 5.231], [1.198, 0.75, 7.584], [5.588, 2.156, 5.198], [6.373, 9.781, 6.084], [3.817, 5.65, 8.592], [1.89, 2.741, 1.562], [2.749, 1.516, 4.058], [9.913, 3.116, 2.307], [3.471, 0.045, 6.296], [8.95, 6.228, 2.975], [8.418, 1.342, 5.157], [10.369, 6.723, 8.638], [5.488, 10.512, 3.411], [6.625, 3.023, 8.286], [10.489, 5.328, 0.522], [3.145, 1.187, 9.624], [10.589, 8.393, 1.932], [3.64, 4.771, 4.934], [8.647, 7.451, 0.171], [9.492, 9.228, 7.573], [2.687, 10.224, 1.603], [8.581, 0.942, 8.215], [7.221, 8.592, 2.292], [3.68, 5.519, 1.556], [8.104, 4.247, 5.38], [7.858, 0.904, 2.218], [6.788, 8.345, 8.892], [7.876, 5.736, 8.322], [4.507, 7.717, 6.845], [5.56, 0.427, 7.98], [1.99, 6.969, 4.309], [2.432, 7.183, 10.224], [0.672, 9.427, 10.009], [4.745, 3.665, 10.297], [7.143, 3.528, 2.382], [8.469, 3.363, 10.435], [0.564, 2.084, 5.251], [5.444, 4.887, 6.756], [3.991, 9.01, 9.018], [6.48, 5.676, 0.24], [10.49, 1.326, 10.437], [5.77, 5.662, 3.148], [5.514, 1.042, 0.367], [1.971, 8.333, 7.326], [9.746, 3.46, 7.7]], "Sn": [[6.673, 8.844, 4.269], [5.03, 1.935, 9.161], [10.28, 0.093, 8.828], [5.468, 4.382, 1.527], [0.957, 2.367, 3.288]], "Zn": [[2.028, 2.385, 8.484], [4.815, 7.191, 2.32], [10.296, 5.06, 2.408], [3.489, 10.229, 3.446], [2.755, 5.437, 3.218], [2.754, 10.253, 8.212], [8.6, 5.415, 10.34], [2.876, 5.134, 10.345], [3.976, 2.987, 4.343], [6.62, 3.399, 6.273], [6.567, 7.703, 0.089], [9.465, 2.817, 5.887], [0.178, 7.846, 7.038], [6.149, 10.177, 1.471], [6.298, 1.779, 3.315], [8.378, 5.95, 6.368], [3.296, 8.9, 0.276], [0.322, 4.912, 8.238], [7.602, 5.111, 3.697], [3.041, 8.428, 5.616], [0.418, 3.218, 0.269], [0.642, 10.467, 1.126], [8.546, 7.658, 8.608], [8.328, 10.421, 6.442], [0.829, 8.417, 3.607]]}}, "structure_relaxed_by_dft": {"cubic_cell_side_angstrom": 10.596, "positions_angstrom": {"Ga": [[3.172, 7.391, 8.386], [3.538, 4.508, 6.965], [8.823, 7.77, 2.035], [1.024, 5.644, 5.257], [9.007, 0.407, 3.657], [8.406, 2.488, 1.442], [1.798, 0.703, 5.622], [8.421, 2.706, 8.709], [5.524, 9.057, 7.818], [5.175, 0.683, 6.162]], "In": [[3.526, 1.538, 1.112], [5.169, 6.308, 5.241], [5.929, 5.13, 8.815], [0.369, 7.368, 10.532]], "O": [[3.764, 2.76, 7.548], [1.734, 5.001, 6.816], [8.654, 9.372, 4.437], [1.82, 9.661, 4.62], [5.042, 8.501, 0.979], [4.649, 8.088, 4.076], [4.636, 2.769, 2.496], [10.121, 6.557, 5.755], [1.06, 4.482, 3.736], [1.556, 3.94, 9.458], [0.089, 0.54, 2.898], [7.104, 7.064, 5.221], [1.177, 0.75, 7.583], [5.588, 2.168, 5.187], [6.364, 9.765, 6.079], [3.823, 5.638, 8.588], [1.891, 2.733, 1.556], [2.743, 1.513, 4.054], [9.906, 3.111, 2.308], [3.464, 0.041, 6.305], [8.941, 6.225, 2.968], [8.396, 1.34, 5.154], [10.371, 6.728, 8.627], [5.494, 10.509, 3.427], [6.608, 3.034, 8.282], [10.488, 5.332, 0.518], [3.14, 1.183, 9.62], [10.592, 8.396, 1.923], [3.632, 4.767, 4.931], [8.641, 7.467, 0.166], [9.475, 9.223, 7.576], [2.692, 10.214, 1.612], [8.553, 0.939, 8.221], [7.211, 8.593, 2.297], [3.679, 5.518, 1.551], [8.112, 4.243, 5.366], [7.853, 0.883, 2.207], [6.766, 8.299, 8.871], [7.883, 5.72, 8.318], [4.502, 7.696, 6.829], [5.572, 0.435, 7.972], [1.991, 6.961, 4.293], [2.428, 7.174, 10.217], [0.69, 9.428, 9.994], [4.732, 3.659, 10.292], [7.143, 3.52, 2.372], [8.461, 3.373, 10.424], [0.553, 2.08, 5.247], [5.453, 4.887, 6.74], [3.989, 9.004, 9.007], [6.48, 5.668, 0.238], [10.43, 1.318, 10.458], [5.76, 5.651, 3.148], [5.525, 1.05, 0.365], [1.97, 8.332, 7.312], [9.744, 3.457, 7.693]], "Sn": [[6.67, 8.836, 4.27], [5.024, 1.934, 9.151], [10.256, 0.099, 8.833], [5.463, 4.373, 1.523], [0.961, 2.366, 3.285]], "Zn": [[2.024, 2.381, 8.468], [4.804, 7.184, 2.303], [10.291, 5.055, 2.405], [3.495, 10.201, 3.452], [2.752, 5.425, 3.205], [2.732, 10.236, 8.212], [8.593, 5.411, 10.338], [2.875, 5.117, 10.332], [3.969, 2.981, 4.341], [6.629, 3.398, 6.262], [6.556, 7.693, 0.089], [9.459, 2.817, 5.88], [0.176, 7.851, 7.023], [6.152, 10.177, 1.475], [6.304, 1.791, 3.313], [8.371, 5.947, 6.359], [3.289, 8.896, 0.273], [0.32, 4.915, 8.237], [7.595, 5.098, 3.685], [3.043, 8.416, 5.603], [0.415, 3.211, 0.273], [0.643, 10.449, 1.138], [8.541, 7.65, 8.602], [8.313, 10.415, 6.449], [0.814, 8.406, 3.616]]}}, "run_times": ["r²SCAN response to a field in our DFT code, 4 runs (100 to 105 atoms): 27 to 35 s each on one H100."]}